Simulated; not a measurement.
{"formula": "Ca12Pd6Bi", "space_group": "Im-3", "property": "orbital make-up of the electronic states", "method": {"name": "r²SCAN, with Löwdin's projections of the states", "program": "our DFT code", "known_error": "In our tests on 61 crystals, our DFT code and VASP agreed within 0.05 eV on a centre and 1 point on a share nine times in ten, but another choice of orbitals often changes a share by 10 to 60% of itself, and typically moves a centre by 0.1 eV, or by 0.3 for an early metal's d and 0.7 for a metal's p."}, "notes": ["Our DFT code projects the states on free atoms' orbitals, made orthogonal by Löwdin's method, and our own script averages over energy, so counts and shares are approximate.", "A shell's centre is the mean energy of the middle 80% of its filled states, over all its element's atoms, and its marks are the means around their 10% and 90% points. Its count includes its share of the bonds, so a formally empty shell has one too.", "Energies are from the Fermi level, and states are counted down to −12 eV, or −17 for Bi 6s and Bi 6p. A shell may have gaps between its marks, so its centre is a mean and needn't be a level. Weight in a distant band can pull a mark far out, and the centre too.", "Densities of states are of both spins, and are converged to about 5%, except beside narrow peaks and in dips. Those at the Fermi level are averaged over about 0.1 eV, so beside a steep edge they take in its tail.", "The empty d shell of Ca is projected on for the shares, and not for the counts.", "The d shell of Ca is wide enough to take in part of the neighbours' states, so its weight at the Fermi level can be too high.", "These states are calculated without spin–orbit coupling, which would split Bi 6p."], "caution": "Some of these results are doubtful; see the notes after them.", "values": {"filled_shells": {"Pd 4d": {"electrons_per_atom": 9.7, "centre_eV": -2.86, "lower_mark_eV": -3.6, "upper_mark_eV": -2.1}, "Bi 6s": {"electrons_per_atom": 1.9, "centre_eV": -10.8, "lower_mark_eV": -10.8, "upper_mark_eV": -9.2}, "Bi 6p": {"electrons_per_atom": 4.9, "centre_eV": -2.32, "lower_mark_eV": -3.4, "upper_mark_eV": -0.9}}, "states_at_the_fermi_level_per_eV_per_atom": 0.51, "mean_states_per_eV_per_atom_in_ranges_from_the_fermi_level": {"−1.5 to 0 eV": 0.46, "−0.3 to 0 eV": 0.52, "0 to 0.3 eV": 0.6, "0 to 1.5 eV": 0.55}, "shares_at_the_fermi_level_percent": {"Ca 3d": 51, "Pd 4d": 6, "Bi 6p": 2, "the rest": 41}, "states_at_the_fermi_level_per_eV_per_atom_of_its_element": {"Ca 3d": 0.41, "Pd 4d": 0.096, "Bi 6s": 0.007, "Bi 6p": 0.19}}, "structure": {"cell": {"a": 10.298}, "sites": [["Ca", "24g", 0, 0.1821, 0.3069], ["Pd", "12e", 0.1288, 0, 0.5], ["Bi", "2a", 0, 0, 0]], "relaxed_in": "r²SCAN", "starting_structure": "a calculated one from the Alexandria database"}, "ground_state": {"method": "r²SCAN", "program": "our DFT code", "energy_above_hull_meV_per_atom": 82, "magnetic_order": "none"}, "notes_on_the_results": {"notes": ["Within 1.5 eV of the Fermi level the density of states, per eV and atom and averaged over about 0.1 eV, is highest (0.89) at +0.95 eV. It stays above half of that from +0.48 to +1.18 eV. Within 1.5 eV of the Fermi level it is lowest (0.20) at +1.30 eV.", "The rest of the states lies in shells that aren't named, such as most elements' outer s, or in no orbital, as between the atoms. At the Fermi level it is so large that the named shells are a poor description. Most metals' empty p shells aren't projected on, so their neighbours' counts and shares take in part of that weight."]}, "run_times": {"this_property": ["Our DFT code, r²SCAN single point with density of states, 4 runs (19 atoms, 9×9×9 k-mesh for the density of states, spin-polarised): from 96 s (5×5×5 k-mesh) to 5.9 min (8×8×8 k-mesh) on 16 vCPUs (Intel Xeon), summing to 15 min.", "Of these, the runs added for the analysis of the shells (methods run: r²SCAN) used 1.8 vCPU-hours.", "Of these, the runs added for the analysis of the Fermi level (methods run: r²SCAN) used 2.1 vCPU-hours.", "A calculation may also rest on runs that weren't added for it."]}}